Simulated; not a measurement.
{"formula": "BaCaO2", "space_group": "Pnma", "property": "effective masses", "method": {"name": "r²SCAN without spin–orbit coupling or phonons, as the bare bands' conductivity masses, averaged over each edge's carriers at 300 K", "program": "The DFT code and BoltzTraP2 26.3.1", "known_error": "In our tests against HSE06 with spin–orbit coupling, r²SCAN's mean masses were 8% off for the electrons of 12 semiconductors and 13% off for the holes of nine, which were mostly too light."}, "notes": ["A carrier's mass is the harmonic mean over directions.", "The distance to the next band is the least at one k-point, among the states within 0.1 eV of the edge.", "The remaining notes are on the crystal's structure and ground state.", "The gap in r²SCAN is typically 20 to 30% too narrow, by our tests."], "structure": {"cell": {"a": 6.256, "b": 3.713, "c": 12.127}, "sites": [["Ba", "4c", 0.0896, 0.25, 0.1421], ["Ca", "4c", 0.413, 0.25, 0.8926], ["O", "4c", 0.1561, 0.25, 0.752], ["O", "4c", 0.2158, 0.25, 0.4817]], "relaxed_in": "r²SCAN", "starting_structure": "a calculated one from the Materials Project"}, "values": {"electron_mass_mₑ": 0.76, "electron_masses_by_direction_mₑ": {"along b": 0.58, "along c": 0.86, "along a": 0.93}, "electron_density_of_states_mass_mₑ": 0.76, "effective_density_of_conduction_states_at_300_K_per_cm3": 1.7e+19, "conduction_bottom_at": "Γ", "distance_to_the_next_conduction_band_eV": 0.27, "hole_mass_mₑ": 1.6, "hole_masses_by_direction_mₑ": {"along a": 0.73, "along b": 2.8, "along c": 8.8}, "hole_density_of_states_mass_mₑ": 2.2, "effective_density_of_valence_states_at_300_K_per_cm3": 8.1e+19, "valence_top_at": "Γ", "distance_to_the_next_valence_band_eV": 0.0}, "ground_state": {"method": "r²SCAN", "program": "dft", "energy_above_hull_meV_per_atom": 59, "magnetic_order": "none"}, "run_times": {"this_property": ["r²SCAN single point with band energies, 5 runs (16 atoms, 30 k-points): from 8 s (bands at 48 k-points) to 24 s (bands at 320 k-points) on 16 vCPUs (AMD EPYC), summing to 78 s.", "r²SCAN single point with band energies (16 atoms, 30 k-points, bands at 26 k-points): 13 s on 4 vCPUs (AMD EPYC).", "BoltzTraP2, band interpolation and Boltzmann transport (16 atoms, 6 bands, 372 irreducible k-points): 13 s on 4 vCPUs (Intel Xeon).", "Together these used 23 vCPU-minutes."]}}